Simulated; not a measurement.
{"formula": "C12H8Hg2I4N6", "space_group": "P-1", "property": "effective masses", "method": {"name": "r²SCAN+rVV10 without spin–orbit coupling or phonons, as the bare bands' conductivity masses, averaged over each edge's carriers at 300 K", "program": "The DFT code and BoltzTraP2 26.3.1"}, "notes": ["A carrier's mass is the harmonic mean over directions.", "The distance to the next band is the least at one k-point, among the states within 0.1 eV of the edge.", "A density-of-states mass gives the effective density of states at 300 K, and can lie under the conductivity mass where a band isn't parabolic.", "Spin–orbit coupling on its heavy atoms can change the masses markedly.", "Values are capped at 50 mₑ. A heavier mass is only rough, and the interpolation's noise can make it far too light.", "Coordinates of k are in the reciprocal axes of the conventional cell.", "The remaining notes are on the crystal's structure and ground state.", "Without spin–orbit coupling, a narrow gap in r²SCAN+rVV10 of a compound of Sb, Te, Hg or Tl can be too wide as well as too narrow.", "With spin–orbit coupling a gap in r²SCAN+rVV10 is usually too narrow, so it needn't be nearer the real one than the gap without."], "caution": "Some of these results are doubtful; see the notes after them.", "structure": {"cell": {"a": 7.11, "b": 7.937, "c": 9.643, "alpha": 84.15, "beta": 77.32, "gamma": 67.41}, "sites": [["Hg", "2i", 0.2485, 0.0742, 0.1573], ["C", "2i", 0.0753, 0.6727, 0.2884], ["C", "2i", 0.1194, 0.5097, 0.2236], ["C", "2i", 0.1475, 0.6668, 0.412], ["C", "2i", 0.2608, 0.4987, 0.467], ["C", "2i", 0.2941, 0.3422, 0.3963], ["C", "2i", 0.4039, 0.1599, 0.4523], ["N", "2i", 0.2248, 0.348, 0.2766], ["N", "2i", 0.3614, 0.0205, 0.4183], ["N", "2i", 0.4595, 0.857, 0.466], ["H", "2i", -0.0133, 0.8006, 0.2411], ["H", "2i", 0.0677, 0.5091, 0.1259], ["H", "2i", 0.1167, 0.7907, 0.466], ["H", "2i", 0.3183, 0.4877, 0.564], ["I", "2i", 0.1678, 0.8016, 0.8265], ["I", "2i", 0.4248, 0.253, 0.8876]], "relaxed_in": "r²SCAN+rVV10", "starting_structure": "a measured one from the Crystallography Open Database"}, "values": {"electron_mass_mₑ": "over 50", "electron_masses_by_direction_mₑ": {"at 2° from [1−10]": 24, "at 14° from the normal to the ab plane": "over 50", "at 16° from [110]": "over 50"}, "electron_density_of_states_mass_mₑ": 18, "effective_density_of_conduction_states_at_300_K_per_cm3": 1.9e+21, "conduction_bottom_at": "zone-boundary point k = (0.5, 0, 0)", "distance_to_the_next_conduction_band_eV": 0.49, "hole_mass_mₑ": 1.9, "hole_masses_by_direction_mₑ": {"at 12° from the normal to the ac plane": 0.84, "at 16° from [101]": 4.2, "at 8° from [10−1]": 7.5}, "hole_density_of_states_mass_mₑ": 2.6, "effective_density_of_valence_states_at_300_K_per_cm3": 1.1e+20, "valence_top_at": "zone-boundary point k = (0, 0, 0.5)", "distance_to_the_next_valence_band_eV": 0.25}, "ground_state": {"method": "r²SCAN+rVV10", "program": "dft", "energy_above_hull_meV_per_atom": 293, "magnetic_order": "none"}, "notes_on_the_results": {"notes": ["Electrons, whose edge lies at the zone-boundary point k = (0.5, 0, 0): 24.4 mₑ at 2° from [1−10], 83 at 14° from the normal to the ab plane and 280 at 16° from [110], with a harmonic mean of 53. Their density-of-states mass, with all bands and valleys, is 17.8 mₑ. At the edge's own wavevector, the next band lies 0.59 eV higher. Among the states within 0.1 eV of the edge, that vertical distance falls to about 0.49 eV.", "The remaining notes are on the crystal's structure and ground state.", "Its volume ends 5% smaller than in the measured structure from which it began. The calculation leaves out thermal and zero-point expansion."], "on_the_method": {"known_error": "We have no test on bands as narrow as its electrons', whose masses depend strongly on the functional, and whose real carriers often hop as small polarons, while in our tests the holes' masses of nine semiconductors were 13% off HSE06's."}}, "run_times": {"this_property": ["r²SCAN+rVV10 single point with band energies, 5 runs (32 atoms, 24 k-points): from 18 s (bands at 62 k-points) to 47 s (bands at 320 k-points) on 16 vCPUs (AMD EPYC), summing to 2.9 min.", "BoltzTraP2, band interpolation and Boltzmann transport (32 atoms, 4 bands, 593 irreducible k-points): 6 s on 4 vCPUs (AMD EPYC).", "Together these used 47 vCPU-minutes."]}}